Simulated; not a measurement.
{"formula": "Rb3VO(CO3)(O2)2", "space_group": "Cm", "property": "spin–orbit splittings at the band edges", "method": {"name": "r²SCAN with spin–orbit coupling", "program": "dft", "known_error": "In our tests on 11 semiconductors with no atom heavier than tellurium, r²SCAN's split-off energies were typically 5% under the measured ones (in Carrier and Wei, arXiv:cond-mat/0403409), while its gaps are usually too narrow, and its spin splittings have had only one test against measurement (Sakano et al., arXiv:1205.3005)."}, "notes": ["The bands, and so the gap, were made self-consistent with spin–orbit coupling, with no atom moved.", "Coordinates of k are in the reciprocal axes of the conventional cell.", "The remaining notes are on the crystal's structure and ground state.", "In a chromate or an alkali metal's vanadate, the gap in r²SCAN can be too wide, as four were by 15 to 23% in our tests."], "structure": {"cell": {"a": 9.122, "b": 9.632, "c": 5.845, "beta": 122.93}, "sites": [["Rb", "2a", 0, 0, 0], ["Rb", "4b", 0.0328, 0.282, 0.5473], ["V", "2a", 0.4025, 0, 0.9114], ["C", "2a", 0.7346, 0, 0.252], ["O", "2a", 0.2982, 0, 0.581], ["O", "2a", 0.6387, 0, 0.3513], ["O", "2a", 0.6465, 0, 0.9827], ["O", "2a", 0.8986, 0, 0.3937], ["O", "4b", 0.2925, 0.1334, -0.0013], ["O", "4b", 0.4251, 0.199, 0.9722]], "relaxed_in": "r²SCAN", "starting_structure": "a calculated one from the Open Quantum Materials Database"}, "values": {"r²SCAN_gap_without_the_coupling_eV": 2.67, "r²SCAN_gap_with_the_coupling_eV": 2.67, "valence_top_at": "zone-boundary point k = (0, 1, 0)", "conduction_bottom_at": "zone-boundary point k = (1, 0, −0.5)", "valence_spin_splitting_meV": 0, "valence_spin_splitting_coefficient_α_eV_Å": "under 0.05", "conduction_spin_splitting_meV": 0, "conduction_spin_splitting_coefficient_α_eV_Å": "under 0.05"}, "ground_state": {"method": "r²SCAN", "program": "dft", "energy_above_hull_meV_per_atom": 51, "magnetic_order": "none"}, "notes_on_the_results": {"notes": ["Without the coupling, neither edge is a threefold level that lies clear of the other bands, so no split-off energy is given.", "Spins at the valence edge: the band's two branches lie within 1 meV of each other. Near the zone-boundary point k = (0, 1, 0) they have no splitting that is linear in k, or one with a coefficient under 0.05 eV Å. The fit gives about 0.009, which is too small to be resolved here.", "Spins at the conduction edge: the band's two branches lie within 1 meV of each other. Near the zone-boundary point k = (1, 0, −0.5) they have no splitting that is linear in k, or one with a coefficient under 0.05 eV Å. The fit gives about 0.006, which is too small to be resolved here."]}, "run_times": {"this_property": ["r²SCAN+SOC single point with band energies (13 atoms, 45 k-points, with a search for the band edges over many further k-points): 34 s on 16 vCPUs (AMD EPYC)."]}}